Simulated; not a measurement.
{"formula": "Sr2Cu3AuGe4", "space_group": "P-4m2", "property": "electric field gradients and quadrupole couplings", "method": {"name": "r²SCAN", "program": "dft", "known_error": "In our tests on 74 crystals, 83 quadrupole couplings of various elements lay typically 10% from the measured ones, and within 25% four times in five, though small ones can be far off."}, "notes": ["Spin–orbit coupling is left out, which can move the gradients at and beside Au. In our tests it moved some heavy elements' by next to nothing, and Bi's in Bi₂Se₃ by over half."], "caution": "Some of these results are doubtful; see the notes after them.", "values": {"sites": null}, "structure": {"cell": {"a": 4.309, "c": 10.298}, "sites": [["Sr", "2g", 0, 0.5, 0.2516], ["Cu", "1a", 0, 0, 0], ["Cu", "2g", 0, 0.5, 0.6239], ["Au", "1b", 0.5, 0.5, 0], ["Ge", "1c", 0.5, 0.5, 0.5], ["Ge", "1d", 0, 0, 0.5], ["Ge", "2g", 0, 0.5, 0.8631]], "relaxed_in": "r²SCAN", "starting_structure": "a calculated one from the Alexandria database"}, "ground_state": {"method": "r²SCAN", "program": "dft", "energy_above_hull_meV_per_atom": 53, "magnetic_order": "none"}, "notes_on_the_results": {"notes": ["The gradients are for atoms at rest. Vzz is the tensor's principal value of largest size, in 10²¹ V/m², and η its asymmetry. C_Q is the size of eQVzz/h, for ¹⁹⁷Au, which has spin 3/2 and Q = +547 mb (Stone, IAEA, INDC(NDS)-0833, 2021). A site's number counts its element's sites in the structure's order. None is given as a value, since a gradient at Au didn't settle.", "The gradient at Au didn't settle, since its Vzz of about −0.89 changes by 0.26 on a coarser mesh of k-points.", "Vzz at other sites: Sr +1.44, Cu1 −0.07, Cu2 −0.67, Ge1 −10.5, Ge2 −10.8, Ge3 −2.05. Vzz at Cu1 is unsure, since it changes much with the k-points.", "At another element's site that isn't called unsure, a coarser mesh of k-points may change the gradient by up to a quarter, or by 0.04 × 10²¹ V/m² where it is small."]}, "run_times": {"this_property": ["r²SCAN single point with electric field gradients (10 atoms, 2,048 k-points, 800 eV cutoff): 90 s on 16 vCPUs (AMD EPYC).", "r²SCAN single point with electric field gradients (10 atoms, 968 k-points, 800 eV cutoff): 2.9 min on 4 vCPUs (AMD EPYC).", "Together these used 36 vCPU-minutes."]}}